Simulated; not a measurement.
{"material": "amorphous SiO₂/largely crystalline HfO₂ with an oxide layer of 75% Na and 25% Mo", "family": "dipole layers between amorphous silica and largely crystalline hafnia", "design": {"dopant": "Na", "codopant": "Mo", "share": 25}, "added_cations_1e14_per_cm2": {"Mo": 1.81, "Na": 5.44}, "method": "Learned potentials made this structure. NEP89 quenched the two films, and PET-MAD relaxed them, and then, with every mass set to 25 u, melted the middle of the stack at 5000 K, held it at 3200 K for 4.5 ps, cooled it to 1400 K in 9 ps and then to 100 K, and relaxed it. r²SCAN at 500 eV (PAW, Γ point, dipole correction) then relaxed it for up to 12 steps, towards 0.12 eV/Å. Atoms tagged 0 stayed where the potentials put them, and those tagged 2 moved as one body. The undoped stacks' and crystalline oxides' values were calculated beforehand in the DFT code, with the same PAW files. A threshold shift is the vacuum step of a blank, which is the same stack with a layer of HfO₂, less this stack's.", "check_against_measurements": "This method missed its check: for six elements, differences between mean shifts were 0.32 V off, where 0.25 was allowed and predicting no change gives 0.44. That supports a large change's direction, and not its size. The other quantities are unchecked. No measured shift was compared for Mo. No measured shift was compared for Na.", "limits": "There is no silicon channel, gate metal or fixed charge, and the layer was put at the interface by hand. The potentials have no explicit long-range electrostatics. PET-MAD's energies favour large dipoles more than r²SCAN's do, so it probably exaggerates differences between layers. The slab's free faces can set its gap. The melt's height is fixed by an assumed volume for each oxide, which the added thickness mostly repeats.", "note": "This is one small glass. Its step scatters from glass to glass by 0.6 to 1.2 V, depending on the layer, so only the mean of many is a prediction. A state's shares are as the DFT code divides it among the atoms, and another division would give other shares.", "zero_of_the_shifts": "The blank only adds HfO₂ to HfO₂, which should shift nothing, yet its vacuum step lies 0.26 ± 0.05 V from that of the stack with no layer, for an unknown cause. So the zero of these shifts is unsure by about that much, and those from the blank were mostly more negative than the measured ones.", "threshold_shift_of_all_cells_V": {"mean": -1.388, "standard_error": 0.07, "cells": 127, "mean_from_the_stack_with_no_layer": -1.122}, "r2SCAN": {"vacuum_step_hafnia_less_silica_eV": 0.47, "slab_gap_eV": 2.654, "highest_filled_state_shares": {"Si": 0.0, "O": 0.95, "Hf": 0.05, "Mo": 0.0, "Na": 0.0}, "lowest_empty_state_shares": {"Si": 0.49, "O": 0.51, "Hf": 0.0, "Mo": 0.0, "Na": 0.0}, "threshold_shift_V": -2.265, "largest_force_left_eV_per_angstrom": 0.822, "dopants": {"Mo": {"effective_coordination_number": 3.97, "oxygen_bond_angstrom": 1.77, "share_of_its_oxygens_on_Si": 0.0, "share_of_its_oxygens_on_Hf": 0.38}, "Na": {"effective_coordination_number": 3.29, "oxygen_bond_angstrom": 2.313, "share_of_its_oxygens_on_Si": 0.07, "share_of_its_oxygens_on_Hf": 0.6}}, "Si_O_Si_bridges": 47, "oxygens_on_one_Si": 2, "O_O_bonds": 0}, "structure_from_the_learned_potentials": {"cell_angstrom": [10.5, 10.5, 29.0], "elements": "Si O O Si O O Si O O O O O O O O O O O Si Si O Si O O O O Si Si O O Si O O Si Si O Si O Si Si O O O O Si Si O O O O O O O Si Si O O O Si Si Si O O Si O O O Si O O O Si O O O O Hf O O O O Hf O O O O Hf O O O O O O Hf O Hf O O Hf O O O O Hf Hf Hf Hf Hf O Hf Hf Hf Hf O Hf Hf Hf O Hf O O O O Hf O Hf O O O O O O O O O O Hf O O Hf O Hf O O O Mo O O Na O O O Mo O Na Na O O Na Na Na", "tags": "00100110100011011001000010011011101100100111100001101101110010010111010111121121111211222212122221221222112121112122112211122111221212221122211211111111111111111", "positions_angstrom": [[9.808, 4.388, 6.132], [6.827, 3.411, 7.926], [8.531, 9.417, 14.758], [0.954, 9.727, 6.58], [6.502, 7.398, 5.584], [4.87, 6.673, 10.006], [3.025, 4.494, 9.285], [2.878, 5.903, 8.488], [8.635, 7.487, 9.904], [0.759, 0.532, 5.594], [5.803, 4.938, 6.136], [9.678, 7.114, 7.588], [6.838, 4.553, 13.994], [4.472, 0.835, 11.62], [9.866, 4.404, 7.747], [3.069, 8.375, 9.329], [0.164, 3.731, 12.61], [4.779, 7.23, 7.421], [6.358, 0.833, 6.568], [8.822, 0.201, 11.296], [8.28, 4.0, 5.738], [10.03, 7.358, 6.024], [0.396, 3.266, 5.64], [7.738, 0.859, 7.466], [6.182, 4.386, 10.496], [0.888, 8.255, 5.898], [6.811, 3.658, 6.33], [9.774, 7.727, 11.052], [1.859, 1.877, 11.45], [4.859, 0.7, 7.284], [0.094, 3.712, 8.934], [3.098, 7.258, 11.766], [6.045, 2.74, 12.422], [3.263, 0.778, 7.718], [5.862, 3.432, 9.27], [3.159, 4.816, 10.861], [3.914, 7.117, 8.764], [10.159, 9.804, 7.602], [5.952, 1.514, 11.399], [6.037, 6.415, 6.779], [4.265, 3.652, 8.745], [9.956, 6.259, 11.778], [6.026, 1.898, 9.829], [1.652, 3.642, 8.989], [4.159, 6.04, 11.349], [0.844, 1.93, 6.445], [7.196, 6.24, 7.938], [6.655, 10.052, 5.587], [10.175, 5.834, 5.458], [1.054, 1.535, 13.963], [9.807, 3.923, 10.243], [2.39, 1.992, 7.008], [0.767, 8.044, 10.531], [2.975, 0.801, 10.95], [7.415, 8.677, 5.981], [8.797, 6.529, 15.01], [9.786, 1.274, 11.989], [3.113, 0.904, 9.33], [9.21, 0.554, 8.114], [8.287, 7.394, 8.356], [0.618, 2.091, 12.581], [6.299, 2.237, 5.723], [8.869, 8.301, 5.337], [2.339, 8.339, 10.798], [10.222, 1.77, 7.644], [8.094, 4.505, 11.974], [7.217, 0.439, 11.668], [6.492, 4.358, 12.36], [7.6, 8.695, 7.623], [9.052, 0.43, 9.694], [2.43, 9.941, 7.248], [9.625, 4.647, 11.742], [2.611, 0.57, 19.936], [4.711, 0.214, 17.915], [6.262, 5.448, 19.922], [6.156, 9.012, 23.652], [5.887, 4.085, 18.441], [4.331, 5.532, 18.045], [2.657, 9.015, 23.654], [1.111, 3.025, 18.31], [9.616, 5.448, 19.969], [9.494, 9.537, 18.226], [6.19, 0.111, 20.031], [4.402, 6.609, 21.65], [0.852, 5.602, 17.91], [6.079, 2.6, 19.864], [4.4, 2.611, 23.226], [9.654, 6.573, 23.611], [0.904, 9.334, 21.841], [2.654, 3.76, 23.663], [7.81, 3.193, 18.224], [6.152, 1.318, 23.597], [4.804, 8.073, 17.465], [2.654, 10.449, 22.12], [0.896, 1.363, 21.641], [6.156, 10.45, 22.124], [4.4, 1.359, 21.64], [0.382, 8.122, 13.878], [9.655, 10.453, 22.127], [9.656, 9.017, 23.658], [9.643, 2.68, 19.773], [4.405, 9.332, 21.835], [7.904, 1.362, 21.644], [4.406, 7.865, 23.23], [0.761, 1.43, 19.491], [7.872, 1.669, 19.548], [0.902, 2.611, 23.231], [2.596, 4.368, 17.794], [6.149, 3.76, 23.654], [0.984, 6.743, 19.552], [7.935, 6.819, 19.385], [9.673, 4.155, 18.278], [7.907, 7.866, 23.231], [7.849, 8.278, 17.878], [6.152, 5.2, 22.13], [2.653, 5.201, 22.136], [4.285, 6.886, 19.474], [10.424, 8.445, 16.67], [0.905, 7.867, 23.236], [9.652, 1.321, 23.601], [7.859, 0.295, 18.02], [2.574, 7.93, 19.239], [6.11, 4.23, 16.486], [9.654, 5.203, 22.137], [7.907, 6.611, 21.649], [7.82, 4.824, 15.732], [9.609, 0.147, 20.007], [6.074, 7.947, 19.699], [7.905, 4.085, 21.844], [7.908, 9.334, 21.838], [2.624, 5.452, 20.036], [2.654, 6.572, 23.607], [9.817, 7.969, 19.476], [2.65, 1.318, 23.592], [0.903, 4.087, 21.849], [6.157, 6.57, 23.601], [6.219, 9.447, 18.337], [5.442, 8.36, 14.601], [4.4, 4.082, 21.838], [7.902, 2.614, 23.231], [9.652, 3.762, 23.663], [4.47, 1.357, 19.497], [4.03, 3.016, 18.47], [0.9, 6.614, 21.653], [9.518, 3.894, 16.196], [9.634, 8.127, 15.091], [8.152, 5.646, 17.768], [5.185, 5.512, 12.462], [1.79, 9.944, 13.851], [2.416, 9.83, 11.432], [2.519, 3.938, 15.979], [3.39, 6.534, 15.288], [4.152, 8.028, 15.717], [0.537, 0.318, 17.848], [2.588, 9.738, 17.843], [6.88, 9.252, 13.285], [9.158, 9.127, 11.721], [2.951, 9.298, 15.602], [0.884, 5.044, 14.986], [4.504, 4.488, 14.905], [0.941, 2.11, 16.076]]}, "structure_after_r2SCAN": {"cell_angstrom": [10.5, 10.5, 29.0], "elements": "Si O O Si O O Si O O O O O O O O O O O Si Si O Si O O O O Si Si O O Si O O Si Si O Si O Si Si O O O O Si Si O O O O O O O Si Si O O O Si Si Si O O Si O O O Si O O O Si O O O O Hf O O O O Hf O O O O Hf O O O O O O Hf O Hf O O Hf O O O O Hf Hf Hf Hf Hf O Hf Hf Hf Hf O Hf Hf Hf O Hf O O O O Hf O Hf O O O O O O O O O O Hf O O Hf O Hf O O O Mo O O Na O O O Mo O Na Na O O Na Na Na", "tags": "00100110100011011001000010011011101100100111100001101101110010010111010111121121111211222212122221221222112121112122112211122111221212221122211211111111111111111", "positions_angstrom": [[9.808, 4.388, 6.132], [6.827, 3.411, 7.926], [7.78, 9.593, 14.584], [0.954, 9.727, 6.58], [6.502, 7.398, 5.584], [4.88, 6.655, 9.99], [3.038, 4.504, 9.307], [2.878, 5.903, 8.488], [8.639, 7.473, 9.896], [0.759, 0.532, 5.594], [5.803, 4.938, 6.136], [9.678, 7.114, 7.588], [6.588, 4.314, 14.154], [4.422, 0.818, 11.582], [9.866, 4.404, 7.747], [3.068, 8.372, 9.322], [0.11, 3.709, 12.545], [4.779, 7.23, 7.421], [6.358, 0.833, 6.568], [8.768, 0.17, 11.286], [8.28, 4.0, 5.738], [10.03, 7.358, 6.024], [0.396, 3.266, 5.64], [7.738, 0.859, 7.466], [6.222, 4.336, 10.498], [0.888, 8.255, 5.898], [6.811, 3.658, 6.33], [9.758, 7.711, 11.067], [1.803, 1.851, 11.479], [4.859, 0.7, 7.284], [0.058, 3.866, 9.026], [3.125, 7.256, 11.746], [6.022, 2.639, 12.396], [3.263, 0.778, 7.718], [5.861, 3.423, 9.27], [3.202, 4.814, 10.876], [3.914, 7.117, 8.764], [10.159, 9.804, 7.602], [5.916, 1.451, 11.317], [6.037, 6.415, 6.779], [4.265, 3.652, 8.745], [9.866, 6.269, 11.834], [5.979, 1.862, 9.762], [1.606, 3.705, 9.086], [4.195, 6.048, 11.361], [0.844, 1.93, 6.445], [7.196, 6.24, 7.938], [6.655, 10.052, 5.587], [10.175, 5.834, 5.458], [0.879, 1.547, 14.0], [9.636, 4.081, 10.245], [2.39, 1.992, 7.008], [0.775, 7.922, 10.533], [2.911, 0.775, 10.953], [7.415, 8.677, 5.981], [7.8, 6.715, 15.335], [9.711, 1.278, 11.962], [3.072, 0.911, 9.326], [9.21, 0.554, 8.114], [8.287, 7.394, 8.356], [0.537, 2.085, 12.58], [6.299, 2.237, 5.723], [8.869, 8.301, 5.337], [2.331, 8.311, 10.79], [10.222, 1.77, 7.644], [8.024, 4.522, 12.205], [7.17, 0.404, 11.613], [6.416, 4.27, 12.501], [7.6, 8.695, 7.623], [9.018, 0.4, 9.681], [2.43, 9.941, 7.248], [9.526, 4.669, 11.814], [1.89, 0.606, 20.213], [3.953, 0.248, 18.187], [5.516, 5.466, 20.211], [5.415, 9.024, 23.943], [5.221, 4.125, 18.658], [3.642, 5.62, 18.295], [1.917, 9.027, 23.945], [0.416, 3.061, 18.624], [8.9, 5.48, 20.248], [8.766, 9.577, 18.516], [5.457, 0.133, 20.292], [3.661, 6.621, 21.941], [0.144, 5.663, 18.193], [5.371, 2.649, 20.102], [3.66, 2.623, 23.517], [8.913, 6.585, 23.902], [0.163, 9.346, 22.132], [1.913, 3.772, 23.954], [7.114, 3.159, 18.428], [5.411, 1.33, 23.888], [4.555, 8.306, 17.021], [1.914, 10.461, 22.411], [0.156, 1.375, 21.932], [5.415, 10.462, 22.415], [3.659, 1.371, 21.931], [-0.379, 7.975, 14.131], [8.915, 10.465, 22.418], [8.915, 9.029, 23.95], [8.906, 2.699, 20.049], [3.664, 9.344, 22.126], [7.164, 1.374, 21.936], [3.665, 7.877, 23.521], [0.041, 1.446, 19.777], [7.136, 1.674, 19.823], [0.161, 2.623, 23.522], [1.907, 4.403, 18.137], [5.408, 3.772, 23.944], [0.268, 6.78, 19.84], [7.203, 6.825, 19.664], [8.967, 4.166, 18.589], [7.166, 7.878, 23.522], [7.156, 8.287, 18.238], [5.412, 5.212, 22.421], [1.912, 5.213, 22.427], [3.543, 6.807, 19.862], [9.48, 8.683, 16.742], [0.164, 7.879, 23.527], [8.911, 1.333, 23.892], [7.128, 0.314, 18.25], [1.911, 7.898, 19.429], [5.416, 4.261, 16.67], [8.913, 5.215, 22.428], [7.167, 6.623, 21.94], [7.173, 4.822, 15.986], [8.853, 0.175, 20.289], [5.21, 7.964, 19.817], [7.164, 4.097, 22.135], [7.168, 9.346, 22.129], [1.888, 5.423, 20.317], [1.914, 6.584, 23.898], [9.154, 7.997, 19.718], [1.909, 1.33, 23.883], [0.163, 4.099, 22.14], [5.417, 6.582, 23.892], [5.491, 9.482, 18.52], [4.447, 9.08, 14.222], [3.659, 4.094, 22.13], [7.162, 2.626, 23.522], [8.911, 3.774, 23.954], [3.753, 1.386, 19.774], [3.362, 3.053, 18.692], [0.159, 6.626, 21.944], [8.91, 4.008, 16.484], [8.739, 8.256, 15.182], [7.383, 5.623, 18.095], [5.217, 5.498, 12.46], [1.073, 9.826, 13.974], [2.322, 9.812, 11.39], [1.794, 4.15, 16.289], [3.032, 6.702, 15.02], [3.55, 8.301, 15.507], [-0.164, 0.313, 18.161], [1.872, 9.752, 18.028], [5.978, 10.7, 14.124], [9.233, 9.141, 11.683], [2.101, 9.256, 15.806], [0.333, 5.72, 15.676], [3.709, 4.556, 15.254], [0.302, 2.411, 16.045]]}, "run_times": ["melt and quench of 2 cells with the learned potential PET-MAD, 64 runs (161 atoms): 1,928 to 7,036 s each on 4 vCPUs (AMD EPYC, Intel Xeon).", "r²SCAN relaxation, 127 runs (161 atoms): 103 to 718 s each on 16 vCPUs (AMD EPYC, Intel Xeon).", "HSE06 single point, 4 runs (161 atoms): 745 to 790 s each on 16 vCPUs (AMD EPYC, Intel Xeon)."]}